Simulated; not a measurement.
{"formula": "K3Y3TiSe8", "space_group": "R-3m", "property": "band gap", "method": {"name": "HSE06, without phonons or spin–orbit coupling, but for the values that name the coupling", "program": "dft", "known_error": "In our tests on 150 semiconductors to which it gave 1 to 4 eV, HSE06 missed the measured gap by 0.3 eV on average, and was up to about 1 eV too narrow in ionic ones."}, "notes": ["The change that spin–orbit coupling makes to the gap is from HSE06 made self-consistent with it.", "In our tests on 16 gaps under 4 eV, HSE06 with the coupling was 0.2 eV narrower than measured on average, and it can be 1 eV narrower in an ionic crystal."], "values": {"band_gap_eV": 1.78, "gap_type": "direct", "valence_top_at": "Γ", "conduction_bottom_at": "Γ", "least_direct_gap_eV": 1.78, "band_gap_with_spin_orbit_eV": 1.63, "least_direct_gap_with_spin_orbit_eV": 1.63}, "structure": {"cell": {"a": 8.102, "c": 23.09}, "sites": [["K", "9d", 0.5, 0, 0.5], ["Y", "9e", 0.5, 0, 0], ["Ti", "3a", 0, 0, 0], ["Se", "6c", 0, 0, 0.2637], ["Se", "18h", 0.154, 0.846, 0.065]], "relaxed_in": "r²SCAN+rVV10", "starting_structure": "a calculated one from the Alexandria database"}, "ground_state": {"method": "r²SCAN+rVV10", "program": "dft", "energy_above_hull_meV_per_atom": 49, "band_gap_eV": 1.13, "magnetic_order": "none"}, "run_times": {"this_property": ["HSE06 single point with band energies, 2 runs (15 atoms, bands at 2 k-points): 16 s (16 k-points) and 29 s (50 k-points) on 16 vCPUs (AMD EPYC).", "r²SCAN+SOC single point with band energies (15 atoms, 16 k-points, with a search for the band edges over many further k-points): 7 s on 16 vCPUs (AMD EPYC).", "HSE06+SOC single point (15 atoms, 16 k-points): 72 s on 16 vCPUs (AMD EPYC).", "r²SCAN single point, 2 runs (15 atoms): 6 s (25 k-points) and 9 s (108 k-points) on 4 vCPUs (AMD EPYC).", "r²SCAN single point with band energies (15 atoms, 25 k-points, bands at 35 k-points): 12 s on 16 vCPUs (Intel Xeon).", "r²SCAN single point with band energies (15 atoms, 25 k-points, bands at 3 k-points): 6 s on 4 vCPUs (AMD EPYC).", "Together these used 38 vCPU-minutes."]}}